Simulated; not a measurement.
{"formula": "Li3Sc3HfS8", "space_group": "R-3m", "property": "Bader charges", "method": {"name": "r²SCAN, with Bader's analysis of the density", "program": "our DFT code", "known_error": "In our tests on over 100 crystals, our DFT code's and VASP's mean charges of an element differed by 0.01 e in the median, and by about 0.3 e at most, in perchlorates, where our DFT code's match a calculation with all the electrons."}, "notes": ["Sites are numbered by element in the order of the structure's list, and are given only where an element's atoms differ by 0.05 e or more.", "A Bader charge is not an oxidation state: in a salt it's usually smaller, and in an alloy it also counts how the atoms share the space.", "Our own script averages the atoms' charges, and gives any maximum of the density on a bond between two like atoms of a non-metal or metalloid to those atoms.", "The values leave out spin–orbit coupling.", "The remaining notes are on the crystal's structure and ground state.", "The gap in r²SCAN is typically 20 to 30% too narrow, by our tests."], "structure": {"cell": {"a": 7.373, "c": 18.329}, "sites": [["Li", "9d", 0.5, 0, 0.5], ["Sc", "9e", 0.5, 0, 0], ["Hf", "3a", 0, 0, 0], ["S", "6c", 0, 0, 0.2538], ["S", "18h", 0.1643, 0.8357, 0.0787]], "relaxed_in": "r²SCAN", "starting_structure": "a calculated one from the Alexandria database"}, "values": {"mean_charges_e": {"Li": 0.91, "Sc": 1.88, "Hf": 2.26, "S": -1.33}, "charges_of_unlike_sites_e": {"S1": -1.39, "S2": -1.31}, "mean_basin_volumes_Å3": {"Li": 3.8, "Sc": 10.0, "Hf": 11.9, "S": 29.3}}, "ground_state": {"method": "r²SCAN", "program": "our DFT code", "energy_above_hull_meV_per_atom": 3, "magnetic_order": "none"}, "run_times": {"this_property": ["Our DFT code, r²SCAN single point with Bader charges (15 atoms, 5×5×5 k-mesh): 24 s on 4 vCPUs (Intel Xeon)."]}}